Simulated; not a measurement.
{"material": "amorphous Hf₀.₈P₀.₂O₁.₈N₀.₂ on monolayer MoS₂", "family": "amorphous insulators on monolayer channels", "design": {"channel": "MoS2", "host": "Hf", "guest": "P", "share": 0.2, "nitrogen": 0.1}, "what": "one periodic stack of amorphous Hf₀.₈P₀.₂O₁.₈N₀.₂ and monolayer MoS₂, with two interfaces", "formula": "Hf30Mo12H8N8O72P8S24", "method": "A stack is periodic, with one perfect trigonal prismatic sheet of 12 formula units between the two faces of a film of the insulator. The film was melted and quenched alone by the learned potential PET-MAD, with every mass set to 25 u, and four hydrogens on each face, which extra anions balance (two H₂O in an oxide). Restraints kept it within 21 Å, the anions apart, and each hydrogen on an anion near its face. That potential, with D3's dispersion, laid the sheet on the film and set the stack's height. Then r²SCAN+rVV10 relaxed its atoms for up to about eight steps at Γ, and r²SCAN at one other k-point lined up the sheet and the film's middle by the potentials at their atoms. The insulator's edges are medians over 6 cells of the glass alone, which PET-MAD quenched and r²SCAN relaxed. They are from PBE0 with 1/ε∞ of exact exchange, in one snapshot of PET-MAD's zero-point and 300 K vibrations. The sheet is cut from the 2H crystal, as r²SCAN+rVV10 relaxes that. Its edges are the free sheet's in HSE06, each moved as spin–orbit coupling moves r²SCAN's. The code is our DFT code, but for the crystal, the spin–orbit shifts and the glass's ε∞, which are VASP's.", "check_against_measurements": {"summary": "This method failed its check, against 20 barriers for holes by photoemission on MoS₂ and WS₂ of one or more layers. A change of insulator was 1.31 eV off (root mean square), where 0.5 was allowed and predicting no change gives 1.28. The values were 1.0 eV off, and the worst, one each of TiO₂ and ZnO, 2.5 eV. Three changes of channel on silica were 0.95 eV off, against 0.57. Six conduction edges by internal photoemission were from 0.4 eV too low to 1.4 eV too high. These figures are from before hydrogen was tethered to the anions in the melt. The channel's gap, which the barrier for electrons subtracts, is unchecked, as are the density, the permittivity and the bonds.", "properties": {}}, "caveats": ["The barriers rest on the dipoles of the film's faces, which the potential and the assumed amount of hydrogen set, and the standard errors leave that out. The potential feels no long-range field, and nothing keeps a film unpolarised. So a stack's barriers are for the film's middle, between faces whose own can differ by 2 eV. An insulator that is grown on a sheet may meet it quite differently, and its screening of the sheet's gap isn't included.", "A stack has a gap if r²SCAN gives it over 0.3 eV at its one k-point. The others are averaged in, and the mean is unsound if they are the majority.", "By our own rule, a cell is partly crystallised if its cations' strongest Bragg peak is over half a perfect crystal's. Glassy ones have 0.15 to 0.4 of it, and some lie between.", "The hybrid's gaps of these glasses can miss those of real films by about 2 eV either way. Silica's is 9.9 eV against a measured 8.9 (Afanas'ev and Stesmans, 2000).", "The quick quench leaves defects in some films, such as molecules of water, or silicon with under four anions."], "against_photoemission": "This very pair wasn't compared. In the check's HfO₂ on multilayer MoS₂, the barrier for holes is 0.19 eV above the median of 2 series of measurements (whose values span 0.2 eV). Nitrogen moves the valence edge, and this design may miss by another amount.", "this_stack": {"electron_barrier_ev": 2.252, "hole_barrier_ev": 1.609, "r2scan_gap_at_one_k_point_ev": 2.127}, "mean_of_all_stacks": {"electron_barrier_ev": 2.247, "hole_barrier_ev": 1.617, "percent_with_a_gap": 81.25}, "partly_crystallised": false, "strongest_bragg_peak_of_the_cations": 0.264, "closest_pair_across_without_hydrogen": {"atoms": "S–O", "angstrom": 3.13}, "hydrogens_on_no_anion": 0, "oxygens_with_two_or_more_hydrogens": 2, "quench_ps": 14.1, "structure_from_learned_potential": {"lattice_angstrom": [[11.0, 0.0, 0.0], [-5.5, 9.526, 0.0], [0.0, 0.0, 26.362]], "sites_fractional": [["Mo", 0.1654, 0.6708, 0.0676], ["S", 0.8325, 0.3365, 0.0084], ["S", 0.8316, 0.337, 0.1263], ["Mo", 0.3315, 0.0034, 0.0674], ["S", 0.9992, 0.6706, 0.0087], ["S", 0.9981, 0.6702, 0.1264], ["Mo", 0.164, 0.1695, 0.0677], ["S", 0.8322, 0.8375, 0.0085], ["S", 0.8314, 0.8371, 0.1265], ["Mo", 0.3326, 0.5048, 0.0673], ["S", 0.9983, 0.1701, 0.0087], ["S", 0.9977, 0.1697, 0.1267], ["Mo", 0.4989, 0.8375, 0.0673], ["S", 0.1649, 0.5034, 0.0087], ["S", 0.165, 0.5039, 0.1264], ["Mo", 0.4995, 0.3369, 0.0669], ["S", 0.1656, 0.0053, 0.0088], ["S", 0.1654, 0.0039, 0.1268], ["Mo", 0.6656, 0.6708, 0.0671], ["S", 0.3314, 0.3368, 0.0085], ["S", 0.3316, 0.3373, 0.1256], ["Mo", 0.8315, 0.0036, 0.0675], ["S", 0.499, 0.6711, 0.0083], ["S", 0.4995, 0.6714, 0.1262], ["Mo", 0.666, 0.1699, 0.0672], ["S", 0.332, 0.8372, 0.0084], ["S", 0.3319, 0.8374, 0.1264], ["Mo", 0.8322, 0.5032, 0.067], ["S", 0.499, 0.1699, 0.0082], ["S", 0.4993, 0.1694, 0.1259], ["Mo", 0.9987, 0.8375, 0.0676], ["S", 0.6659, 0.5042, 0.0081], ["S", 0.667, 0.5052, 0.1257], ["Mo", 0.998, 0.336, 0.0677], ["S", 0.6656, 0.0036, 0.0083], ["S", 0.6649, 0.0038, 0.1264], ["O", 0.8026, 0.9414, 0.6585], ["O", 0.2291, 0.3686, 0.7488], ["O", 0.2878, 0.0355, 0.2658], ["Hf", 0.222, 0.7028, 0.3955], ["O", 0.5108, 0.9509, 0.5761], ["Hf", 0.3273, 0.4343, 0.683], ["N", 0.7433, 0.8475, 0.7506], ["Hf", 0.2155, 0.3958, 0.4556], ["P", 0.2509, 0.879, 0.2736], ["O", 0.3305, 0.7049, 0.7715], ["O", 0.6436, 0.8386, 0.3075], ["Hf", 0.8005, 0.5638, 0.3902], ["O", 0.0261, 0.9754, 0.4643], ["O", 0.7545, 0.1763, 0.5672], ["O", 0.2912, 0.5153, 0.2424], ["Hf", 0.7134, 0.9953, 0.5975], ["P", 0.8935, 0.8476, 0.7458], ["Hf", 0.4887, 0.6185, 0.5654], ["Hf", 0.969, 0.3165, 0.3785], ["Hf", 0.7414, 0.5281, 0.5638], ["O", 0.1635, 0.9281, 0.5335], ["O", 0.4149, 0.0963, 0.707], ["Hf", 0.7089, 0.0257, 0.7276], ["Hf", 0.8039, 0.9329, 0.3621], ["O", 0.3869, 0.7051, 0.3437], ["Hf", 0.4261, 0.0586, 0.4199], ["O", 0.5844, 0.2847, 0.3039], ["O", 0.2823, 0.8672, 0.3328], ["Hf", 0.0709, 0.193, 0.7697], ["O", 0.0167, 0.6731, 0.395], ["N", 0.9523, 0.6894, 0.5358], ["O", 0.9845, 0.941, 0.3544], ["O", 0.6729, 0.3378, 0.5986], ["N", 0.372, 0.428, 0.3193], ["O", 0.575, 0.0114, 0.7782], ["O", 0.5149, 0.5821, 0.7091], ["O", 0.8281, 0.7056, 0.442], ["O", 0.327, 0.1483, 0.3612], ["O", 0.6517, 0.6269, 0.5233], ["N", 0.5753, 0.0916, 0.3638], ["Hf", 0.6876, 0.7743, 0.4708], ["O", 0.8796, 0.557, 0.6199], ["Hf", 0.0897, 0.5883, 0.5456], ["O", 0.1125, 0.7711, 0.2557], ["O", 0.3172, 0.681, 0.5675], ["O", 0.964, 0.1121, 0.5801], ["O", 0.6161, 0.4276, 0.4285], ["Hf", 0.0184, 0.0412, 0.6449], ["N", 0.1802, 0.7075, 0.4799], ["N", 0.1448, 0.753, 0.6052], ["O", 0.7635, 0.9238, 0.5316], ["O", 0.983, 0.8689, 0.6043], ["O", 0.3836, 0.8774, 0.2513], ["O", 0.3862, 0.215, 0.4518], ["O", 0.4202, 0.1209, 0.6115], ["Hf", 0.1164, 0.9453, 0.8385], ["P", 0.8232, 0.3239, 0.4718], ["Hf", 0.1401, 0.0646, 0.3972], ["O", 0.2648, 0.9426, 0.8025], ["O", 0.2032, 0.0498, 0.6579], ["O", 0.9409, 0.8241, 0.798], ["O", 0.8004, 0.9713, 0.4367], ["O", 0.6399, 0.5833, 0.6143], ["O", 0.4212, 0.4515, 0.4675], ["O", 0.7038, 0.6087, 0.3383], ["O", 0.1137, 0.1222, 0.8312], ["Hf", 0.8409, 0.3481, 0.6363], ["O", 0.8862, 0.1669, 0.7636], ["Hf", 0.3491, 0.7774, 0.6391], ["Hf", 0.5629, 0.1591, 0.5545], ["O", 0.0986, 0.2232, 0.411], ["Hf", 0.3806, 0.2308, 0.2934], ["O", 0.8779, 0.4341, 0.5139], ["Hf", 0.3843, 0.9284, 0.7481], ["P", 0.0667, 0.8188, 0.5717], ["O", 0.0816, 0.857, 0.903], ["O", 0.6127, 0.735, 0.4009], ["P", 0.2504, 0.391, 0.2807], ["P", 0.4963, 0.363, 0.4673], ["O", 0.8505, 0.3981, 0.4196], ["Hf", 0.4983, 0.9089, 0.3142], ["O", 0.3402, 0.4381, 0.5953], ["P", 0.6623, 0.2032, 0.3189], ["O", 0.914, 0.251, 0.4636], ["O", 0.2222, 0.7879, 0.6997], ["N", 0.8791, 0.7417, 0.7027], ["O", 0.4339, 0.0315, 0.4967], ["O", 0.1648, 0.463, 0.5168], ["O", 0.5066, 0.8981, 0.6892], ["Hf", 0.9414, 0.0797, 0.4957], ["Hf", 0.1343, 0.3236, 0.5778], ["O", 0.2133, 0.9361, 0.422], ["O", 0.4967, 0.7287, 0.4986], ["Hf", 0.3845, 0.8295, 0.5058], ["O", 0.2882, 0.5916, 0.6675], ["Hf", 0.0145, 0.6653, 0.6764], ["P", 0.3638, 0.1451, 0.6612], ["O", 0.6527, 0.1043, 0.276], ["N", 0.1549, 0.4916, 0.4023], ["O", 0.6697, 0.2181, 0.4779], ["O", 0.4096, 0.8614, 0.4264], ["O", 0.565, 0.7696, 0.6172], ["O", 0.7521, 0.1491, 0.6649], ["O", 0.0208, 0.4135, 0.5976], ["O", 0.5532, 0.3559, 0.5204], ["Hf", 0.531, 0.6377, 0.3375], ["O", 0.876, 0.1257, 0.3472], ["Hf", 0.6769, 0.714, 0.6719], ["O", 0.1267, 0.2523, 0.6539], ["O", 0.0958, 0.3595, 0.3031], ["O", 0.1436, 0.233, 0.5108], ["O", 0.2167, 0.2533, 0.2548], ["O", 0.8151, 0.3238, 0.33], ["O", 0.945, 0.4713, 0.6966], ["O", 0.4917, 0.3374, 0.2225], ["O", 0.009, 0.0063, 0.7292], ["Hf", 0.0433, 0.7926, 0.4659], ["O", 0.4034, 0.2969, 0.6701], ["H", 0.0226, 0.2933, 0.2805], ["H", 0.5796, 0.3416, 0.2149], ["H", 0.2307, 0.5024, 0.2135], ["H", 0.4458, 0.3352, 0.1906], ["H", 0.3965, 0.6778, 0.783], ["H", 0.2877, 0.6476, 0.7411], ["H", 0.6882, 0.7908, 0.7812], ["H", 0.0748, 0.798, 0.9309]]}, "structure_after_r2scan": {"lattice_angstrom": [[11.0, 0.0, 0.0], [-5.5, 9.526, 0.0], [0.0, 0.0, 26.362]], "sites_fractional": [["Mo", 0.2136, 0.7616, 0.0801], ["S", 0.8809, 0.4275, 0.0208], ["S", 0.8803, 0.4278, 0.1394], ["Mo", 0.38, 0.0944, 0.0796], ["S", 0.0475, 0.7615, 0.0205], ["S", 0.0469, 0.7614, 0.1392], ["Mo", 0.2134, 0.2604, 0.0801], ["S", 0.8799, 0.9277, 0.0208], ["S", 0.8805, 0.9275, 0.1395], ["Mo", 0.3807, 0.5951, 0.0802], ["S", 0.0468, 0.2609, 0.0211], ["S", 0.0469, 0.2607, 0.1396], ["Mo", 0.5469, 0.928, 0.0802], ["S", 0.2138, 0.5944, 0.0211], ["S", 0.2137, 0.5954, 0.1395], ["Mo", 0.5478, 0.4276, 0.0795], ["S", 0.2133, 0.0947, 0.0206], ["S", 0.2134, 0.0936, 0.1391], ["Mo", 0.7136, 0.7612, 0.0802], ["S", 0.3802, 0.4278, 0.0208], ["S", 0.3812, 0.4278, 0.1386], ["Mo", 0.88, 0.0941, 0.0803], ["S", 0.5471, 0.7613, 0.021], ["S", 0.5471, 0.7616, 0.1397], ["Mo", 0.7141, 0.2607, 0.08], ["S", 0.3803, 0.9276, 0.0206], ["S", 0.3801, 0.9289, 0.139], ["Mo", 0.881, 0.5946, 0.0798], ["S", 0.5476, 0.2609, 0.0205], ["S", 0.547, 0.2601, 0.1389], ["Mo", 0.0468, 0.9277, 0.0799], ["S", 0.7143, 0.5951, 0.0207], ["S", 0.7143, 0.5942, 0.1391], ["Mo", 0.0472, 0.4277, 0.0803], ["S", 0.7138, 0.094, 0.0209], ["S", 0.7135, 0.0943, 0.1395], ["O", 0.7821, 0.9005, 0.6536], ["O", 0.2177, 0.3833, 0.7432], ["O", 0.2856, 0.0073, 0.2619], ["Hf", 0.1979, 0.6721, 0.3937], ["O", 0.4897, 0.917, 0.5736], ["Hf", 0.3199, 0.4168, 0.679], ["N", 0.7284, 0.8287, 0.7488], ["Hf", 0.1932, 0.3623, 0.4488], ["P", 0.2343, 0.848, 0.2731], ["O", 0.3413, 0.692, 0.7717], ["O", 0.6255, 0.8019, 0.3065], ["Hf", 0.7843, 0.5387, 0.3885], ["O", 0.0041, 0.9519, 0.4594], ["O", 0.7365, 0.0905, 0.536], ["O", 0.301, 0.4995, 0.2502], ["Hf", 0.69, 0.9465, 0.5916], ["P", 0.8747, 0.8222, 0.7454], ["Hf", 0.4596, 0.5733, 0.5601], ["Hf", 0.9504, 0.2806, 0.3691], ["Hf", 0.7201, 0.4877, 0.5628], ["O", 0.1236, 0.8926, 0.5358], ["O", 0.3952, 0.0602, 0.696], ["Hf", 0.6918, 0.9943, 0.7169], ["Hf", 0.7847, 0.8903, 0.3608], ["O", 0.3681, 0.6681, 0.342], ["Hf", 0.4117, 0.0302, 0.4145], ["O", 0.5751, 0.2482, 0.2942], ["O", 0.2665, 0.8403, 0.3321], ["Hf", 0.0616, 0.1919, 0.7451], ["O", 0.9982, 0.6468, 0.3937], ["N", 0.9253, 0.6463, 0.535], ["O", 0.9694, 0.9069, 0.3525], ["O", 0.7023, 0.2991, 0.5821], ["N", 0.3462, 0.3818, 0.328], ["O", 0.5662, 0.9947, 0.768], ["O", 0.5018, 0.5669, 0.7068], ["O", 0.8146, 0.6798, 0.4408], ["O", 0.3155, 0.1122, 0.3574], ["O", 0.6268, 0.5819, 0.5218], ["N", 0.5608, 0.0603, 0.3577], ["Hf", 0.6687, 0.7316, 0.4697], ["O", 0.841, 0.5176, 0.6264], ["Hf", 0.073, 0.5537, 0.5386], ["O", 0.0906, 0.7468, 0.2573], ["O", 0.2987, 0.6499, 0.5613], ["O", 0.9529, 0.079, 0.58], ["O", 0.5973, 0.4111, 0.4289], ["Hf", 0.002, 0.0028, 0.6414], ["N", 0.1639, 0.6818, 0.4769], ["N", 0.1206, 0.7079, 0.6017], ["O", 0.7603, 0.8663, 0.5322], ["O", 0.9559, 0.8086, 0.6125], ["O", 0.3532, 0.8231, 0.2509], ["O", 0.3711, 0.188, 0.4474], ["O", 0.4332, 0.1259, 0.6037], ["Hf", 0.1183, 0.9604, 0.8276], ["P", 0.8016, 0.2942, 0.4586], ["Hf", 0.1231, 0.0361, 0.3949], ["O", 0.2546, 0.9276, 0.7941], ["O", 0.1978, 0.031, 0.6405], ["O", 0.9307, 0.8155, 0.7983], ["O", 0.7663, 0.9296, 0.4353], ["O", 0.607, 0.5304, 0.6132], ["O", 0.394, 0.4139, 0.4724], ["O", 0.6904, 0.5785, 0.3345], ["O", 0.1181, 0.1275, 0.8063], ["Hf", 0.8405, 0.3283, 0.64], ["O", 0.8717, 0.1559, 0.7425], ["Hf", 0.3293, 0.7467, 0.6327], ["Hf", 0.5594, 0.1222, 0.5452], ["O", 0.0905, 0.201, 0.4004], ["Hf", 0.3743, 0.2012, 0.2917], ["O", 0.8713, 0.4053, 0.4994], ["Hf", 0.3714, 0.903, 0.7417], ["P", 0.0364, 0.7722, 0.5721], ["O", 0.1114, 0.943, 0.9003], ["O", 0.5904, 0.6882, 0.3992], ["P", 0.2435, 0.3613, 0.2837], ["P", 0.4775, 0.3331, 0.467], ["O", 0.8205, 0.3636, 0.4055], ["Hf", 0.4803, 0.8704, 0.3125], ["O", 0.3119, 0.3907, 0.5921], ["P", 0.6474, 0.1615, 0.3102], ["O", 0.8849, 0.2146, 0.4488], ["O", 0.2074, 0.7606, 0.6954], ["N", 0.8533, 0.7014, 0.7075], ["O", 0.4153, 0.9997, 0.4926], ["O", 0.1512, 0.4305, 0.5133], ["O", 0.4923, 0.8669, 0.6812], ["Hf", 0.8932, 0.0457, 0.494], ["Hf", 0.1118, 0.2873, 0.5717], ["O", 0.1972, 0.9094, 0.4218], ["O", 0.4804, 0.6957, 0.4954], ["Hf", 0.3707, 0.7989, 0.5004], ["O", 0.276, 0.5615, 0.656], ["Hf", 0.9981, 0.6444, 0.6752], ["P", 0.3564, 0.1254, 0.6518], ["O", 0.6268, 0.0542, 0.2689], ["N", 0.1289, 0.4613, 0.3987], ["O", 0.6463, 0.1957, 0.467], ["O", 0.3945, 0.833, 0.4217], ["O", 0.5507, 0.73, 0.609], ["O", 0.7337, 0.1122, 0.6474], ["O", 0.9983, 0.3758, 0.5935], ["O", 0.5344, 0.3178, 0.5191], ["Hf", 0.5098, 0.5985, 0.3355], ["O", 0.8553, 0.0816, 0.3453], ["Hf", 0.6656, 0.6763, 0.667], ["O", 0.1021, 0.2115, 0.6634], ["O", 0.0813, 0.3239, 0.2969], ["O", 0.0988, 0.1966, 0.5029], ["O", 0.2242, 0.2386, 0.2506], ["O", 0.8038, 0.2765, 0.3166], ["O", 0.9529, 0.4571, 0.6966], ["O", 0.5157, 0.4068, 0.243], ["O", 0.9899, 0.971, 0.7217], ["Hf", 0.0249, 0.7737, 0.4656], ["O", 0.3874, 0.2699, 0.6697], ["H", 0.0161, 0.254, 0.2729], ["H", 0.6132, 0.431, 0.2408], ["H", 0.2484, 0.5486, 0.2467], ["H", 0.4853, 0.424, 0.2105], ["H", 0.4136, 0.6691, 0.763], ["H", 0.2581, 0.6073, 0.76], ["H", 0.6694, 0.7758, 0.7795], ["H", 0.1286, 0.8997, 0.9288]]}, "definitions": "The barrier for holes is the channel's valence edge less the insulator's, and that for electrons is the insulator's conduction edge less the channel's. By our own rule, the glass's valence edge passes over one filled level for every 20 anions, which in oxides usually puts it 0.2 to 0.7 eV under the highest, and with nitrogen can put it further. Its conduction edge passes over up to as many empty levels that are spread over fewer than ten atoms.", "run_times": ["r²SCAN and HSE06 on the channel in our DFT code, 2 runs (3 to 12 atoms): 8 to 30 s each on 16 vCPUs (AMD EPYC, Intel Xeon).", "melt, quench and vibrations of the glass with PET-MAD, 6 runs (105 atoms): 2,264 to 3,047 s each on 4 vCPUs (AMD EPYC).", "r²SCAN relaxation of the glass in our DFT code, 6 runs (105 atoms): 192 to 1,246 s each on 16 vCPUs (AMD EPYC, Intel Xeon).", "levels of the glass in our DFT code, once with HSE06 and twice with dielectric-dependent PBE0, 6 runs (105 atoms): 442 to 782 s each on 16 vCPUs (AMD EPYC).", "melt and quench of the film with PET-MAD, 16 runs (126 atoms): 1,918 to 2,614 s each on 4 vCPUs (AMD EPYC).", "relaxation of the sheet on the film with PET-MAD and D3, 16 runs (162 atoms): 394 to 1,033 s each on 4 vCPUs (AMD EPYC, Intel Xeon).", "r²SCAN+rVV10 relaxation of the stack in our DFT code, 16 runs (162 atoms): 95 to 273 s each on 16 vCPUs (AMD EPYC)."]}